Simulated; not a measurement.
{"material": "amorphous Ga₁₃In₈Se₇₉", "nominal_atomic_percent": {"Ga": 13.0, "In": 8.0, "Se": 79.0}, "how_its_cells_were_made": "A learned potential (a NEP) cooled 6 melts of about 100 atoms (starting temperature 1200 K) at 0.7 K/ps, under 0.3 GPa, and another, PET-MAD, annealed them. VASP, in r²SCAN+rVV10 without spin, then relaxed each glass's atoms and volume at 0 K. The melts were cooled under a load, which was chosen to bring six trial glasses near their measured densities. So fast a quench leaves more disorder than a real glass has, and the composition may really crystallise or unmix.", "cell": "Number 6 of 6. One cell's values scatter about the glass's.", "atoms_in_the_cell": {"Ga": 14, "In": 8, "Se": 81}, "structure": {"method": "A learned potential's quench, last relaxed in r²SCAN+rVV10 by our DFT code.", "cubic_cell_side_angstrom": 14.259, "positions_angstrom": {"Ga": [[1.16, 0.73, 9.06], [0.07, 4.52, 0.99], [0.95, 5.63, 11.91], [4.12, 2.77, 9.93], [8.62, 7.47, 0.5], [5.08, 10.8, 5.16], [7.44, 0.8, 2.91], [8.99, 3.48, 0.64], [7.66, 10.99, 1.64], [1.38, 2.2, 12.43], [2.54, 5.08, 3.29], [3.51, 1.82, 3.76], [13.39, 12.74, 13.43], [12.19, 6.96, 13.37]], "In": [[10.96, 7.57, 8.17], [10.25, 13.81, 0.23], [2.25, 12.5, 3.49], [6.24, 5.15, 2.35], [11.09, 10.1, 14.17], [3.67, 14.02, 11.49], [12.24, 2.55, 13.19], [0.42, 9.05, 13.12]], "Se": [[6.71, 0.75, 7.06], [1.26, 13.16, 0.32], [13.13, 8.46, 6.73], [0.22, 4.82, 3.34], [6.91, 4.15, 7.8], [12.15, 12.25, 1.24], [13.05, 8.44, 0.85], [12.06, 11.52, 8.77], [2.87, 4.59, 9.04], [1.59, 5.96, 14.17], [1.46, 0.67, 3.33], [14.22, 2.63, 8.23], [13.22, 12.33, 4.86], [14.15, 3.61, 11.19], [7.38, 0.97, 11.55], [0.37, 6.63, 6.55], [6.5, 3.39, 9.97], [6.78, 9.34, 9.77], [3.8, 2.37, 12.36], [7.18, 10.81, 13.56], [3.24, 2.86, 5.98], [6.7, 7.02, 9.93], [9.07, 1.36, 7.12], [1.1, 11.46, 9.61], [0.5, 12.94, 7.9], [10.74, 1.98, 1.25], [11.61, 4.77, 6.58], [13.07, 10.81, 12.07], [6.76, 12.79, 7.67], [11.86, 0.02, 12.32], [3.8, 3.45, 2.03], [6.19, 13.39, 10.82], [8.92, 5.54, 1.98], [4.34, 8.62, 5.92], [0.33, 1.75, 6.05], [6.45, 7.56, 13.71], [5.88, 6.26, 7.79], [1.42, 10.48, 2.1], [10.65, 12.76, 7.55], [1.71, 8.57, 3.45], [3.01, 9.04, 12.97], [11.32, 5.14, 8.89], [0.31, 2.15, 0.34], [11.37, 10.79, 4.75], [7.61, 0.19, 13.8], [13.55, 7.32, 11.36], [9.9, 0.3, 9.0], [5.55, 7.53, 3.3], [9.09, 7.53, 6.34], [3.46, 5.15, 5.54], [10.54, 9.61, 9.84], [8.6, 10.07, 8.47], [3.38, 7.32, 2.28], [9.56, 5.37, 5.59], [12.23, 1.52, 5.47], [8.64, 4.25, 12.64], [6.86, 2.04, 0.83], [2.49, 9.58, 7.09], [5.34, 10.68, 2.55], [9.25, 11.68, 12.83], [4.68, 12.97, 2.01], [3.43, 9.2, 10.68], [12.32, 14.21, 3.76], [0.95, 0.08, 11.37], [9.32, 9.29, 2.04], [8.58, 2.52, 4.12], [8.72, 13.02, 2.52], [3.35, 12.26, 5.8], [3.49, 11.45, 9.85], [10.04, 7.87, 12.81], [10.25, 3.13, 11.4], [3.16, 5.9, 10.97], [7.31, 11.45, 5.76], [12.03, 4.92, 0.26], [12.39, 8.77, 4.43], [6.59, 3.71, 4.54], [1.74, 7.66, 8.2], [3.57, 0.73, 8.76], [5.72, 5.36, 14.02], [3.24, 12.38, 13.6], [5.38, 0.11, 3.98]]}}, "density": {"method": "The volume that VASP's r²SCAN+rVV10 gave after the learned potential's quench.", "known_error": "It was about 4% under the measured density in 32 chalcogenide glasses and films.", "g_per_cm3": 4.75}, "thermal_conductivity": {"method": "Calculated by the harmonic theory of Allen and Feldman, in r²SCAN+rVV10 without spin, by our plane-wave PAW DFT code. That relaxed the cell's atoms again at its volume, to 0.003 eV/Å, and found its force constants by perturbation theory, at 420 eV and Γ. They were interpolated to 4×4×4 wavevectors. The long-ranged forces of the Born charges are left out in this cell, where the filled and empty levels at that k-point, which may be a defect's, lie within 0.5 eV, and the levels there are smeared by 0.05 eV. A mode's diffusivity sums its couplings to the others by the heat flux, and we gave that sum's delta function a Gaussian's standard deviation of 0.36 meV, which is four spacings of the lower half of the modes. The modes have Bose–Einstein statistics, and the structure is frozen at every temperature. Anharmonicity, the long free paths of sound waves, any electrons' heat and a film's interfaces are left out.", "known_error": "It usually reads low, and it failed its check on changes. For about 35 chalcogenide glasses and films at room temperature, it gave a median of about 0.75 of the measured value, and 0.6 to 1.15 for eight in ten. Most bulk selenides read about 0.7, as did Ge₂Sb₂Te₅, the best-measured film, while one laboratory's films and two Te-rich glasses mostly read high. It followed the changes among bulk Ge–Ga–Se glasses, but among like tellurides it did worse than assuming none. Other temperatures are unchecked, and many such glasses soften or crystallise below 600 K.", "at_300_k_w_per_m_k": 0.163, "along_x_y_and_z_at_300_k_w_per_m_k": [0.151, 0.217, 0.121], "by_temperature_w_per_m_k": {"100 K": 0.148, "150 K": 0.156, "200 K": 0.16, "250 K": 0.162, "300 K": 0.163, "400 K": 0.164, "500 K": 0.164, "600 K": 0.165}}, "run_times": ["r²SCAN+rVV10 relaxation, perturbation theory and Allen–Feldman sums in our DFT code (103 atoms): 3,725 s on 16 vCPUs (AMD EPYC)."]}